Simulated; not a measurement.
{"material": "amorphous Ge₄₆Se₂₇Te₂₇", "family": "selector and phase-change alloys", "design": {"base": "Ge", "second": "Te", "second_percent": 27, "third": "Se", "third_percent": 27, "fourth": null, "fourth_percent": 0}, "nominal_atomic_percent": {"Ge": 46.0, "Se": 27.0, "Te": 27.0}, "method": "One cell of this glass, which learned potentials quenched from the melt and DFT then relaxed. One cell's values scatter about the glass's. The melts were cooled under a load, which was chosen to bring six trial glasses near their measured densities. So fast a quench leaves more disorder than a real glass has, and the composition may really crystallise or unmix. VASP then calculated the cells in r²SCAN+rVV10 at one k-point, without spin. A cell counts as relaxed if no force is over 0.15 eV/Å. A learned potential proposes how the ions follow a strain or a field, and directions in which it slides are pinned. That can leave one cell's modulus a fifth too high. The moduli are Voigt's averages, an upper bound. Neighbours are counted within 0.4 Å of the sum of their covalent radii but not across four-membered rings, and their means are over the atoms. The mean bond length averages each kind of bond's median. The formation energy is from the elements' crystals and molecules, whose runs had their own cutoff and k-meshes, with no correction. The electrons' responses are plain r²SCAN's. The spectrum is of independent electrons on a finer mesh, with the empty bands raised by HSE06's shift. Tauc's line is fitted where α is 100,000 to 400,000 per cm. The index is at 1550 nm, from that spectrum alone. The index leaves out the defects' absorption, below the Tauc gap or under 0.25 eV in r²SCAN. A nearly gapless cell's index can be a fifth from the others'.", "check_against_measurements": {"summary": "Against measurements on chalcogenide films and glasses, this method's mean error, and its root-mean-square error in a change, were: density 3% low and 4% (32 cases, and 1 with no value); Young's modulus 14% low and 20% (32 cases); index 7% high and 11% (18 cases); dielectric constant κ 4% high and 24% (8 cases, and 2 with no value); Tauc gap 22% low and 29% (27 cases). Over amorphous materials of all sorts, they were 1% high and 2% for 50 bond lengths, and 1% high and 13% for 53 coordination numbers. Between like materials the Tauc gap did no better than predicting no change. There were too few cases to judge dielectric constant κ. No formation energy or thermal conductivity was compared.", "properties": {"density": {"bar": "met", "least_change_taken_as_resolved": "10%"}, "Young's modulus": {"bar": "missed, with an error in a change of 20%, against a bar of 13% and 44% for predicting no change", "least_change_taken_as_resolved": "22%"}, "refractive index": {"bar": "missed, with an error in a change of 11%, against a bar of 3.5% and 22% for predicting no change", "least_change_taken_as_resolved": "13%"}, "mean bond length": {"bar": "missed, with an error in a change of 2.7% among films, against a bar of 2% and 22% for predicting no change", "least_change_taken_as_resolved": "4%"}, "mean coordination number": {"bar": "missed, with an error in a change of 13% (15% among films), against a bar of 10% and 69% for predicting no change", "least_change_taken_as_resolved": "17%"}}, "failed": {"Tauc gap, between like materials": "an error in a change of 29%, against a bar of 9% and 24% for predicting no change"}}, "atoms_in_the_cell": {"Ge": 46, "Se": 27, "Te": 27}, "density_g_per_cm3": 5.014, "youngs_modulus_gpa": 21.091, "mean_coordination": 2.92, "mean_bond_length_angstrom": 2.591, "formation_energy_ev_per_atom": -0.028, "bulk_modulus_gpa": 17.376, "shear_modulus_gpa": 8.126, "failures": [], "structure_from_the_learned_potential": {"cubic_cell_side_angstrom": 14.243, "positions_angstrom": {"Ge": [[10.806, 6.425, 12.829], [11.456, 3.859, 4.356], [6.594, 11.248, 5.43], [7.714, 10.427, 12.52], [7.131, 14.146, 11.758], [7.069, 4.485, 11.606], [9.456, 2.031, 1.732], [4.427, 14.189, 4.492], [12.915, 1.431, 7.817], [9.463, 5.366, 3.818], [2.924, 3.236, 3.27], [3.036, 5.791, 8.916], [7.181, 2.37, 5.154], [0.321, 7.553, 7.616], [7.486, 12.088, 0.179], [13.827, 2.537, 10.984], [8.509, 10.466, 1.761], [11.221, 9.56, 5.106], [0.949, 8.629, 12.305], [2.829, 0.76, 11.498], [9.867, 2.712, 9.035], [6.301, 3.23, 9.461], [11.754, 13.424, 2.81], [6.615, 6.071, 5.628], [12.998, 8.994, 11.233], [3.918, 9.037, 7.579], [10.777, 9.988, 0.8], [11.521, 10.475, 12.635], [13.803, 12.759, 10.69], [9.35, 6.618, 1.721], [1.24, 3.055, 0.218], [5.347, 2.37, 0.272], [11.784, 13.894, 9.13], [11.628, 13.634, 5.373], [2.635, 3.209, 10.85], [5.219, 11.781, 1.324], [2.158, 9.286, 1.235], [11.534, 11.268, 8.355], [2.657, 5.702, 0.595], [3.106, 10.624, 11.961], [13.869, 2.48, 2.029], [8.58, 7.66, 9.997], [2.827, 10.96, 4.636], [5.168, 8.093, 11.206], [10.632, 6.953, 7.303], [13.346, 5.029, 9.956]], "Se": [[3.045, 8.83, 9.815], [4.138, 5.111, 2.514], [8.032, 8.044, 12.449], [10.185, 13.986, 1.158], [13.893, 0.107, 2.347], [2.67, 10.949, 6.975], [5.699, 13.292, 6.301], [3.908, 7.972, 0.377], [0.721, 1.593, 8.972], [11.412, 7.74, 1.305], [2.292, 13.189, 4.107], [3.948, 2.188, 5.196], [11.658, 3.43, 1.774], [13.706, 10.536, 9.493], [3.975, 3.356, 8.704], [2.842, 1.614, 1.544], [9.204, 5.113, 14.162], [0.135, 8.527, 0.325], [8.891, 7.178, 5.269], [7.218, 4.419, 3.649], [11.773, 3.571, 7.729], [6.257, 6.918, 9.322], [12.3, 7.344, 9.602], [0.717, 5.097, 8.04], [10.059, 9.415, 7.389], [13.308, 12.012, 13.001], [13.448, 0.935, 5.594]], "Te": [[0.865, 5.972, 11.906], [4.717, 0.069, 13.142], [12.583, 11.006, 2.357], [12.767, 7.165, 5.556], [11.276, 1.35, 11.11], [9.683, 11.589, 11.172], [5.093, 10.127, 3.549], [6.554, 0.642, 9.271], [1.359, 9.077, 3.706], [2.678, 11.791, 0.511], [6.008, 14.069, 2.443], [0.536, 3.955, 3.997], [9.735, 13.945, 7.27], [9.765, 1.763, 4.445], [2.339, 12.71, 10.279], [8.909, 11.493, 4.186], [7.288, 8.174, 1.763], [6.52, 9.323, 7.275], [13.018, 11.419, 6.035], [7.67, 4.054, 7.275], [0.635, 0.862, 12.973], [7.877, 2.219, 12.905], [13.089, 4.907, 13.504], [9.593, 5.086, 10.569], [3.1, 6.885, 6.378], [4.229, 4.275, 12.832], [5.769, 10.81, 10.84]]}}, "structure_relaxed_by_dft": {"cubic_cell_side_angstrom": 14.348, "positions_angstrom": {"Ge": [[10.824, 6.5, 12.978], [11.529, 3.788, 4.637], [6.655, 11.33, 5.361], [7.76, 10.468, 12.587], [7.154, 14.322, 11.794], [7.095, 4.59, 11.81], [9.507, 2.197, 1.787], [4.427, 14.282, 4.457], [12.956, 1.324, 7.875], [9.596, 5.444, 4.067], [2.989, 3.269, 3.192], [2.835, 5.793, 9.089], [7.131, 2.516, 5.285], [0.4, 7.565, 7.637], [7.535, 12.127, 0.125], [13.712, 2.405, 11.124], [8.664, 10.581, 1.723], [11.372, 9.734, 5.047], [1.125, 8.52, 12.315], [2.907, 0.778, 11.528], [9.757, 2.556, 9.309], [6.281, 3.407, 9.591], [11.823, 13.618, 2.738], [6.75, 6.228, 5.874], [13.214, 8.978, 11.324], [3.979, 9.112, 7.594], [10.962, 10.034, 0.842], [11.718, 10.462, 12.74], [13.981, 12.742, 10.658], [9.524, 6.663, 1.907], [1.221, 3.079, 0.118], [5.312, 2.351, 0.284], [11.796, 13.806, 9.053], [11.556, 13.902, 5.306], [2.586, 3.223, 10.846], [5.317, 11.856, 1.367], [2.248, 9.321, 1.146], [12.005, 11.314, 8.295], [2.703, 5.749, 0.561], [3.235, 10.729, 11.89], [13.945, 2.57, 1.999], [8.652, 7.665, 10.075], [2.854, 10.996, 4.589], [5.282, 8.115, 11.251], [10.879, 7.2, 7.465], [13.319, 5.021, 10.015]], "Se": [[3.114, 8.928, 9.824], [4.241, 5.127, 2.444], [7.988, 8.078, 12.533], [10.256, 14.254, 1.115], [13.985, 0.198, 2.412], [2.65, 10.946, 6.936], [5.661, 13.316, 6.273], [3.983, 7.984, 0.256], [0.586, 1.517, 9.109], [11.566, 7.83, 1.564], [2.303, 13.241, 4.084], [3.868, 2.163, 5.172], [11.733, 3.559, 2.025], [13.987, 10.493, 9.512], [3.969, 3.499, 8.737], [2.818, 1.616, 1.5], [9.267, 5.184, 0.075], [0.212, 8.579, 0.223], [8.99, 7.359, 5.462], [7.297, 4.612, 3.838], [11.642, 3.344, 7.913], [6.336, 6.974, 9.31], [12.254, 7.347, 9.854], [0.601, 5.087, 8.05], [10.313, 9.745, 7.567], [13.489, 12.093, 12.983], [13.449, 1.051, 5.606]], "Te": [[0.731, 5.854, 11.99], [4.742, 0.046, 13.242], [12.734, 11.185, 2.378], [12.917, 7.306, 5.592], [11.277, 0.98, 11.166], [9.811, 11.677, 11.435], [5.139, 10.143, 3.552], [6.361, 0.783, 9.394], [1.429, 9.077, 3.621], [2.788, 11.82, 0.472], [6.074, 14.167, 2.463], [0.657, 4.122, 3.876], [9.719, 13.993, 7.348], [9.693, 1.79, 4.515], [2.376, 12.841, 10.24], [8.995, 11.66, 4.181], [7.489, 8.286, 1.862], [6.587, 9.459, 7.251], [13.155, 11.67, 5.917], [7.789, 4.12, 7.43], [0.682, 0.808, 13.023], [7.897, 2.272, 12.986], [13.032, 4.967, 13.662], [9.628, 5.107, 10.779], [3.06, 6.885, 6.533], [4.152, 4.21, 12.893], [5.886, 10.839, 10.783]]}}, "run_times": ["melt and quench on a learned NEP in LAMMPS, and an anneal on PET-MAD-S 1.6, 6 runs (100 atoms): 879 to 1,180 s each on 4 vCPUs (AMD EPYC, Intel Xeon).", "r²SCAN+rVV10 relaxation in VASP, 6 runs (100 atoms): 542 to 2,140 s each on 16 vCPUs (AMD EPYC, Intel Xeon).", "r²SCAN response to a field in VASP, 3 runs (100 atoms): 2,929 to 3,742 s each on 16 vCPUs (AMD EPYC).", "r²SCAN+rVV10 force constants in VASP, 3 runs (100 atoms): 640 to 891 s each on 16 vCPUs (AMD EPYC).", "r²SCAN+rVV10 elastic constants in VASP, 6 runs (100 atoms): 926 to 1,493 s each on 16 vCPUs (AMD EPYC).", "HSE06 levels in VASP, 4 runs (100 atoms): 207 to 257 s each on 16 vCPUs (AMD EPYC).", "r²SCAN optical spectrum in VASP, 4 runs (100 atoms): 431 to 939 s each on 16 vCPUs (AMD EPYC, Intel Xeon).", "r²SCAN response to a field in VASP, with no result: 91 s on 16 vCPUs (AMD EPYC)."]}